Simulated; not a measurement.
{"formula": "C6H2CdN2O4", "space_group": "P2_1/c", "property": "effective masses", "method": {"name": "r²SCAN+rVV10 without spin–orbit coupling or phonons, as the bare bands' conductivity masses, averaged over each edge's carriers at 300 K", "program": "The DFT code and BoltzTraP2 26.3.1"}, "notes": ["A carrier's mass is the harmonic mean over directions.", "The distance to the next band is the least at one k-point, among the states within 0.1 eV of the edge.", "Values are capped at 50 mₑ. A heavier mass is only rough, and the interpolation's noise can make it far too light.", "Coordinates of k are in the reciprocal axes of the conventional cell.", "The remaining notes are on the crystal's structure and ground state.", "The gap in r²SCAN+rVV10 is typically 20 to 30% too narrow, by our tests."], "caution": "Some of these results are doubtful; see the notes after them.", "structure": {"cell": {"a": 10.407, "b": 5.446, "c": 11.738, "beta": 103.64}, "sites": [["Cd", "4e", 0.2316, 0.2416, 0.2639], ["C", "4e", 0.0225, 0.6919, 0.4364], ["C", "4e", 0.049, 0.5947, 0.8634], ["C", "4e", 0.1213, 0.5994, 0.5274], ["C", "4e", 0.3807, 0.7297, 0.2819], ["C", "4e", 0.4444, 0.6116, 0.3982], ["C", "4e", 0.4446, 0.2101, 0.0253], ["O", "4e", 0.0435, 0.0169, 0.7163], ["O", "4e", 0.1654, 0.5111, 0.8911], ["O", "4e", 0.3143, 0.5929, 0.204], ["O", "4e", 0.3991, 0.5438, 0.7728], ["N", "4e", 0.0978, 0.0916, 0.0899], ["N", "4e", 0.3905, 0.097, 0.9249], ["H", "4e", 0.2177, 0.6849, 0.5515], ["H", "4e", 0.3985, 0.1225, 0.5463]], "relaxed_in": "r²SCAN+rVV10", "starting_structure": "a measured one from the Crystallography Open Database"}, "values": {"electron_mass_mₑ": 4.6, "electron_masses_by_direction_mₑ": {"along b": 1.5, "at 8° from a": "over 50", "at 8° from the normal to the ab plane": "over 50"}, "electron_density_of_states_mass_mₑ": 9.7, "effective_density_of_conduction_states_at_300_K_per_cm3": 7.6e+20, "conduction_bottom_at": "zone-boundary point k = (0, 0.5, 0)", "distance_to_the_next_conduction_band_eV": 0.0, "hole_mass_mₑ": 2.9, "hole_masses_by_direction_mₑ": {"at 17° from the normal to the ab plane": 1.8, "along b": 4.2, "at 17° from a": 4.4}, "hole_density_of_states_mass_mₑ": 2.7, "effective_density_of_valence_states_at_300_K_per_cm3": 1.1e+20, "valence_top_at": "Γ", "distance_to_the_next_valence_band_eV": 0.08}, "ground_state": {"method": "r²SCAN+rVV10", "program": "dft", "energy_above_hull_meV_per_atom": 202, "magnetic_order": "none"}, "notes_on_the_results": {"notes": ["Electrons, whose edge lies at the zone-boundary point k = (0, 0.5, 0): 1.53 mₑ along b, 230 at 8° from a and 400 at 8° from the normal to the ab plane, with a harmonic mean of 4.56. Their density-of-states mass, with all bands and valleys, is 9.75 mₑ. Two bands meet at the edge, to within 5 meV."], "on_the_method": {"known_error": "We have no test on bands as narrow as its electrons', whose masses depend strongly on the functional, and whose real carriers often hop as small polarons, while in our tests the holes' masses of nine semiconductors were 13% off HSE06's."}}, "run_times": {"this_property": ["r²SCAN+rVV10 single point with band energies, 6 runs (60 atoms, 18 k-points): from 18 s (bands at 19 k-points) to 2.4 min (bands at 320 k-points) on 16 vCPUs (AMD EPYC), summing to 7.5 min.", "BoltzTraP2, band interpolation and Boltzmann transport (60 atoms, 11 bands, 426 irreducible k-points): 12 s on 4 vCPUs (AMD EPYC).", "Together these used 2.0 vCPU-hours."]}}